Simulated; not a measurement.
{"formula": "Mg(BF4)2", "space_group": "C2/m", "property": "band gap", "method": {"name": "HSE06, without phonons or spin–orbit coupling, but for the values that name the coupling", "program": "dft"}, "values": {"band_gap_eV": 10.78, "gap_type": "direct", "valence_top_at": "Γ", "conduction_bottom_at": "Γ", "least_direct_gap_eV": 10.78, "band_gap_with_spin_orbit_eV": 10.78}, "structure": {"cell": {"a": 9.257, "b": 5.852, "c": 4.64, "beta": 100.54}, "sites": [["Mg", "2a", 0, 0, 0], ["B", "4i", 0.1965, 0, 0.6639], ["F", "4i", 0.1537, 0, 0.3534], ["F", "4i", 0.3435, 0, 0.7425], ["F", "8j", 0.1273, 0.1894, 0.7775]], "relaxed_in": "r²SCAN+rVV10", "starting_structure": "a calculated one from the Alexandria database"}, "ground_state": {"method": "r²SCAN+rVV10", "program": "dft", "energy_above_hull_meV_per_atom": 62, "band_gap_eV": 9.25, "magnetic_order": "none"}, "notes_on_the_results": {"notes": ["Spin–orbit coupling doesn't change the gap in r²SCAN on this structure, and so is taken not to change HSE06's.", "The remaining notes are on the crystal's structure and ground state.", "The crystal lies 62 meV per atom above another structure of this formula, one built by analogy with a form of BaB₂F₈, in space group P-3m1."], "on_the_method": {"known_error": "In our tests on 19 halides to which it gave over 6 eV, HSE06 was 2 eV narrower than the measured gap on average."}}, "run_times": {"this_property": ["HSE06 single point with band energies (11 atoms, 48 k-points, bands at 3 k-points): 12 s on 16 vCPUs (AMD EPYC).", "r²SCAN single point, 2 runs (11 atoms): 7 s (72 k-points) and 13 s (324 k-points) on 4 vCPUs (AMD EPYC).", "r²SCAN single point with band energies, 2 runs (11 atoms, 72 k-points): 5 s (bands at 5 k-points) and 12 s (bands at 149 k-points) on 4 vCPUs (AMD EPYC).", "r²SCAN+SOC single point with band energies (11 atoms, 72 k-points, with a search for the band edges over many further k-points): 8 s on 16 vCPUs (AMD EPYC).", "Together these used 7.8 vCPU-minutes.", "Of these, the runs added for a study of the band edges with spin–orbit coupling (methods run: r²SCAN, r²SCAN+SOC) used 4.6 vCPU-minutes.", "A calculation may also rest on runs that weren't added for it."]}}